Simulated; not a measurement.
{"formula": "Yb3BiRu4O14", "space_group": "R-3m", "property": "plasma frequency and Fermi velocity", "method": {"name": "r²SCAN", "program": "The DFT code and BoltzTraP2 26.3.1", "known_error": "In our tests on 28 metals, its plasma frequencies missed the measured ones by 13% in the median and were mostly too high, most of all in the magnets Fe and FeSn, at 1.7 and 2.6 times the measured."}, "notes": ["BoltzTraP2 interpolated the bands from 1550 irreducible k-points. The sums over the Fermi surface are at 300 K, without spin–orbit coupling, averaged over magnetic domains. The plasma frequency is Drude's, unscreened. All electrons are taken to have one mean free path λ, which isn't calculated. Correlations that make electrons heavier are left out.", "These are the figures of the magnetic order that is given, and can change much with that order.", "The remaining notes are on the crystal's structure and ground state.", "r²SCAN binds trivalent Yb too weakly, by about 0.6 eV for each Yb atom beyond its usual error, and divalent YbCl₂ by 0.4, in our tests against measurement. It also puts Yb's filled 4f levels too high, which narrows the gap of a compound of divalent Yb or closes it.", "The magnetic orders were compared without spin–orbit coupling, which is strong on Ru, and can change which is lowest.", "r²SCAN can give a metal moments that are too large, or that the real one lacks, and can choose the wrong order."], "caution": "The crystal's structure or ground state is in some doubt; see the notes after the results.", "values": {"plasma_frequency_eV": 1.11, "rms_fermi_velocity_1e5_m_per_s": 0.75, "resistivity_times_mean_free_path_1e-16_ohm_m2": 46.1, "lowest_plasma_frequency_eV": 0.99, "highest_plasma_frequency_eV": 1.16, "resistivity_times_mean_free_path_along_best_axis_1e-16_ohm_m2": 42.8, "resistivity_times_mean_free_path_along_worst_axis_1e-16_ohm_m2": 54.7, "spin_polarisation_of_current_percent": 53}, "structure": {"cell": {"a": 7.204, "c": 17.48}, "sites": [["Yb", "9d", 0.5, 0, 0.5], ["Bi", "3a", 0, 0, 0], ["Ru", "3b", 0, 0, 0.5], ["Ru", "9e", 0.5, 0, 0], ["O", "6c", 0, 0, 0.1297], ["O", "18h", 0.1375, 0.8625, 0.6943], ["O", "18h", 0.1398, 0.8602, 0.4447]], "relaxed_in": "r²SCAN", "starting_structure": "a guess, made by putting other elements into another crystal's structure, and relaxing or resizing it with learned potentials"}, "ground_state": {"method": "r²SCAN", "program": "dft", "energy_above_hull_meV_per_atom": 3, "magnetic_order": "ferrimagnetic", "kind_of_order_is_decided_in_this_method": false}, "notes_on_the_results": {"notes": ["The plasma frequency is 1.16 eV in the ab plane and 0.99 along c, with a root mean square of 1.11.", "The resistivity times λ is 42.8 × 10⁻¹⁶ Ω m² in the ab plane and 54.7 along c, with a harmonic mean of 46.1.", "The mean plasma frequency is 0.97 eV for the majority spin and 0.54 eV for the minority spin, which add in squares. In these sums the two spins have 0.41 and 0.59 states per eV and atom, with root-mean-square velocities of 1.02 and 0.47 × 10⁵ m/s. With one relaxation time, the current's spin polarisation is 53%, in favour of the majority spin.", "The remaining notes are on the crystal's structure and ground state.", "The magnetic order is undecided, since the lowest states are too close to rank with confidence.", "In its magnetic order, a distortion shifts atoms by up to 0.03 Å, which is averaged out in the structure that is given.", "With an open 4f shell on Yb, the crystal may really have a gap: in our tests r²SCAN left none in NaYbS₂, to which HSE06 gave 2.2 eV."]}, "run_times": {"this_property": ["r²SCAN single point with band energies, 12 runs (22 atoms, 432 k-points, spin-polarised): from 1.9 min (bands at 205 k-points) to 5.0 min (bands at 320 k-points) on 16 vCPUs, summing to 37 min.", "BoltzTraP2, band interpolation and Boltzmann transport, 4 runs (22 atoms, 12 bands): from 4 s (88 irreducible k-points) to 12 s (1,550 irreducible k-points) on 4 vCPUs (AMD EPYC), summing to 25 s.", "Together these used 9.8 vCPU-hours."]}}